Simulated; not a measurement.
{"formula": "AgIn2", "space_group": "I4/mcm", "property": "core-level binding energy in X-ray photoemission", "of": {"line": "Ag 3d5/2"}, "method": {"name": "HSE06 without the valence electrons' spin–orbit coupling, with a core electron lifted to the Fermi level on one atom in a supercell of 24 atoms, and the valence electrons relaxed (ΔSCF)", "program": "dft", "known_error": "In our tests without moments, this calculation in HSE06 put 15 measured lines of elements past Ti too low by 0.4 to 2.8 eV, so only differences between one element's crystals should be set against measurements."}, "notes": ["The energies are the calculation's own, with no measured line to set their scale. In the supercell, the DFT code's search for a lower state of the electrons was off. Satellites, vibrations and surfaces are left out.", "The remaining notes are on the crystal's structure and ground state.", "A real form can lie above another if it is made at high pressure or temperature. DFT can also misrank two forms, as r²SCAN puts rutile above anatase, and hcp Co above bcc."], "structure": {"cell": {"a": 6.896, "c": 5.656}, "sites": [["Ag", "4a", 0, 0, 0.25], ["In", "8h", 0.1548, 0.6548, 0]], "relaxed_in": "r²SCAN", "starting_structure": "a measured one from the Crystallography Open Database"}, "values": {"binding_energy_from_the_fermi_level_eV": 366.87, "counted_from": "the Fermi level"}, "ground_state": {"method": "r²SCAN", "program": "dft", "energy_above_hull_meV_per_atom": 19, "magnetic_order": "none"}, "notes_on_the_results": {"notes": ["The same calculation in plain r²SCAN gives 369.15 eV. Part of that difference is the core's own, and alike in all of the element's crystals.", "The energies include −0.16 eV, by which a finer search of the k-points moves their zero in the ground state's own functional.", "The remaining notes are on the crystal's structure and ground state.", "The crystal lies 19 meV per atom above another structure of this formula, one built by analogy with a form of AuIn₂, in space group Fm-3m."]}, "run_times": {"this_property": ["HSE06 single point (6 atoms, 300 k-points): 22 min on 16 vCPUs (Intel Xeon).", "HSE06 ΔSCF core-level binding energy from a ground state and a spin-polarised core-hole run (24 atoms, 75 k-points): 8.7 min on 32 vCPUs (AMD EPYC).", "r²SCAN single point (6 atoms, 300 k-points): 9 s on 4 vCPUs (AMD EPYC).", "r²SCAN ΔSCF core-level binding energy from a ground state and a spin-polarised core-hole run (24 atoms, 75 k-points): 80 s on 16 vCPUs (Intel Xeon).", "Together these used 11 vCPU-hours."]}}